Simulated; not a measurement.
{"property": "capture of carriers at a defect's level", "host": "monoclinic HfO₂", "formula": "HfO2", "space_group": "P2_1/c", "defect": "an interstitial H next to an interstitial O", "symbol": "H_i–O_i", "level": "(-2/-3)", "method": "Every value is calculated by DFT, and not measured, in our plane-wave PAW DFT code. Each is under its method's name: the screened hybrid HSE06; DD-r²SCAN, which is r²SCAN with a share of 1/ε∞ = 0.22 of unscreened exact exchange; the middle-range hybrid HISS; or plain r²SCAN, whose gap is too narrow. The cell has 144 sites, on r²SCAN's lattice, with one mean-value k-point and smooth cutoffs centred on 510 eV (HSE06 and HISS) and 540 eV (DD-r²SCAN and r²SCAN). Each charge's start came from a search of many sites, shapes and spins in r²SCAN and HSE06, on an earlier build. HSE06 relaxed those starts. To find two states that a downhill path joins, one charge's structure is then given the other charge and relaxed. Each method relaxed both states at those spins, and followed each along the line through the minima, with closed shells kept unpolarised. Lower electronic states were searched for at both minima's structures, and not at the other points. The points take a looser SCF tolerance than the default, which moved a test's energy by under 0.2 meV. Where the carrier leaves its orbital on the defect, the difference of the two curves is extended as a straight line. Levels have Kumagai and Oba's correction (Phys. Rev. B 89, 195205), and count from that method's own band edges. The ions beyond the cell are added, as a second vibration that a point charge displaces, to the relaxation energies, Huang–Rhys factors, light, barriers and cross-sections. Cross-sections follow Alkauskas, Yan and Van de Walle (Phys. Rev. B 90, 075202), on each method's anharmonic curves. All take HSE06's electron–phonon coupling with the bands within 26 meV of the edge, uncorrected for the cell's charge, and a point charge's Sommerfeld factor at HSE06's harmonic mean mass. That analysis is by our own code. There is no spin–orbit coupling, dispersion term, vibrational entropy or narrowing of the gap by vibrations.", "lab_check": {"result": "This kind missed most of the marks that were set before it was compared with measurements. Only its levels passed. The figures are HSE06's, mostly for Si, Ge and GaN, and no gate oxide or silicon nitride was checked.", "levels": "Passed in HSE06 and DD-r²SCAN, and missed in the other two. 55 of 57 were found, and missed by 0.13 eV on average (10% of the gap), and by up to 0.67. DD-r²SCAN's missed by 0.13, HISS's by 0.18 and r²SCAN's by 0.28. Differences within a host missed by 0.14 eV, which is 90% of their mean size, though those over 0.2 eV had the right sign in 93% of pairs. The only three in oxides (Ga₂O₃ and ZnO) were all about 0.4 eV too shallow (34 to 71% of their depth). HSE06's gaps of GaN and AlN are 8% too narrow, and the other hybrids' 5 to 16% too wide. Oxides' gaps may be further off.", "relaxation_energies": "Missed. 20 were too large by 0.17 eV on average (53% of the measured mean), as an offset and not a factor, and the other hybrids' were larger still. In GaN about 0.07 eV of that comes from how the measured ones are defined. Changes within a host were good to 28%, and those over 0.1 eV had the right sign in 96% of pairs. Ten phonon energies were 37% too low, largely as they leave out the ions beyond the cell.", "light": "Missed. All 16 energies were too low, by 0.45 eV on average (17%; DD-r²SCAN's missed by 12% and HISS's by 11%) and by up to 1.3 in ZnO, though changes over 0.2 eV within a host all had the right sign. Ten widths in GaN were within 11% on average, but their order was unreliable.", "cross_sections": "Missed badly. 30 of 44 got a value. The 16 that release under three times their relaxation energy were off by a median factor of 10, and by up to 10⁵. The other 14 were off by a median factor of about 6,000, and by up to 10¹⁰ or more, nearly all too low, as were all 7 at attractive centres.", "barriers": "Missed. The cross-sections' own had a value for only 11, which missed by 0.02 eV on average, or as much as their size. Of the 16 classical barriers on the curves, 8 were under 0.1 eV, and the rest were 0.12 to 2.3 eV. So a high barrier or a small cross-section here doesn't show that the real capture is slow."}, "known_error": "A random sample, of 69 levels of 25 defects, was repeated in HSE06 in a cell about twice as large, at one k-point. In gaps over 2 eV the levels moved by 0.3% of the gap on average, the relaxation energies by 1.5% of their mean and the barriers by 5% of theirs. In narrower gaps those were 1.3%, 7% and 27%, the last mostly in a few cases. Cross-sections typically moved under twofold, but at worst by over 10⁵ (in Ge). By the later, fuller set of those repeats, about one in nine distances between the minima, and one in seven Huang–Rhys factors, moved by 10% or more. Searching 26 crossings in all coordinates changed their barriers by about 20% of their mean, and lowered 5 by over 0.1 eV. In a small cell, VASP's HSE06 repeated 172 sums of the two relaxation energies to 0.3% of their mean in the wider gaps, and to 0.5% in the narrower. In one more it ended in another electronic state, and was 55% higher. A barrier that rests on an extended curve is rough. Searching 61 defects again, with three times the random moves, found a lower state at 7 of their 183 stable charges (4%).", "definitions": "Q is the mass-weighted distance along the straight line from the higher charge's minimum (x = 0) to the lower's (x = 1). A charge's relaxation energy is its energy at the other's structure above its own minimum. Its phonon energy is from the cell's curvature along Q about that minimum, and its Huang–Rhys factor counts the phonons in its relaxation. A barrier on the curves is the least classical energy at which the two states meet, with the carrier at its band's edge. Tunnelling or a crossing off the line can make a real activation energy far lower, and a repulsive centre's field adds to it. Marcus's is (released − λ)²/4λ, for the mean relaxation energy λ, where the two are within twofold. A capture is inverted if it releases more than the final charge's relaxation energy. Light's energies are vertical ones, between the level and that band's edge. They're given where they lie in the gap and both charges keep the carrier on the defect, and don't show that it glows. A width is at half height, for a Gaussian. It takes one vibration along the line for all those in the cell, and so is narrower than they would give wherever soft and stiff ones both take part. A cross-section is for direct capture by many phonons alone, into one final structure, and is the coefficient over √(3kT/m), with the density-of-states mass. It leaves out capture through excited or hydrogen-like states, other vibrations, Auger capture and light, so a real one can be far larger. The carrier is taken to be in its band, though many oxides trap holes by themselves. A host's atom between the sites, with an empty site beside it, has sometimes just swung aside by about 1 Å, with its bonds whole. A small v is a vacancy.", "notes_with_values_in_HSE06_unless_they_name_another_method": ["In this host HSE06 traps a hole with no defect, about 0.11 eV from its band's edge. So a defect binds one only by as much as its level is deeper than that.", "Some of these results are doubtful; see the notes after them."], "band_gap_eV": {"HSE06": 5.72, "DD-r²SCAN": 6.58, "HISS": 6.58, "r²SCAN": 4.59}, "level_above_valence_band_eV": {"HSE06": 3.6, "DD-r²SCAN": 4.04, "HISS": 4.23, "r²SCAN": 2.79}, "distance_between_the_minima_u½Å": {"HSE06": 9.98, "DD-r²SCAN": 9.95, "HISS": 9.98, "r²SCAN": 9.91}, "longest_move_of_an_atom_Å": {"HSE06": 1.02, "DD-r²SCAN": 1.01, "HISS": 1.01, "r²SCAN": 1.01}, "part_of_each_relaxation_energy_from_ions_beyond_the_cell_eV": 0.28, "states": [{"charge": -2, "net_spin_μB": 1, "structure_in_HSE06": "One H lies between the sites, with 1 O at 0.96 Å. One O lies between the sites, with 1 H at 0.96 Å, 3 Hf at 2.19 to 2.32 Å and 6 O at 2.31 to 2.67 Å. Those two atoms are 0.96 Å apart. Of the host's other atoms, these have drawn together: Hf–O from 3.73 to 2.67 Å.", "relaxation_energy_eV": {"HSE06": 2.66, "DD-r²SCAN": 2.75, "HISS": 2.97, "r²SCAN": 2.27}, "phonon_energy_meV": {"HSE06": 56, "DD-r²SCAN": 58, "HISS": 58, "r²SCAN": 55}, "Huang_Rhys_factor": {"HSE06": 45.0, "DD-r²SCAN": 46.0, "HISS": 49.0, "r²SCAN": 40.0}}, {"charge": -3, "net_spin_μB": 0, "structure_in_HSE06": "One O lies between the sites, with 3 Hf at 2.06 to 2.30 Å and 5 O at 2.38 to 2.64 Å. One O lies between the sites, with 4 Hf at 2.07 to 2.42 Å, 1 H at 2.13 Å and 4 O at 2.34 to 2.64 Å. One H lies between the sites, with 2 Hf at 1.94 Å and 4 O at 2.10 to 2.31 Å. One O lies between the sites, with 4 Hf at 2.13 to 2.25 Å, 1 H at 2.20 Å and 6 O at 2.38 to 2.68 Å. A 3-fold site of O is empty, 1.31 Å from the O, 3.37 Å from the O and 3.12 Å from the H. A 3-fold site of O is empty, 4.09 Å from the O, 1.19 Å from the O and 1.03 Å from the H. The two empty sites are 2.79 Å apart.", "relaxation_is_a_rough_one_from_an_extended_curve_in": "HSE06, HISS and r²SCAN", "relaxation_energy_eV": {"HSE06": 3.17, "DD-r²SCAN": 3.3, "HISS": 3.5, "r²SCAN": 3.19}, "phonon_energy_meV": {"HSE06": 36, "DD-r²SCAN": 36, "HISS": 37, "r²SCAN": 36}, "Huang_Rhys_factor": {"HSE06": 84.0, "DD-r²SCAN": 87.0, "HISS": 91.0, "r²SCAN": 85.0}}], "electron_capture": {"reaction": "H_i–O_i(-2) + e⁻ → H_i–O_i(-3)", "centre": "repulsive", "energy_released_eV": {"HSE06": 2.12, "DD-r²SCAN": 2.54, "HISS": 2.35, "r²SCAN": 1.8}, "barrier_rests_on_an_extended_curve_in": "HSE06, DD-r²SCAN and HISS", "barrier_on_the_curves_eV": {"DD-r²SCAN": "0.6 to 1.0, by where the extension begins"}, "Marcus's_barrier_eV": {"HSE06": 0.05, "DD-r²SCAN": 0.02, "HISS": 0.06, "r²SCAN": 0.08}, "absorbed_light_that_frees_the_carrier_eV": {"HSE06": 4.78, "DD-r²SCAN": 5.28, "HISS": 5.31, "r²SCAN": 4.07}, "doubts_on_the_cross_section": "The coupling along the line is very weak, as it is where symmetry forbids it, so other vibrations, or a band just past the edge, may carry the capture.", "direct_multiphonon_cross_section_at_300_K_cm²": {"HSE06": "under 1e-24", "HISS": "under 1e-24", "r²SCAN": "under 1e-24"}, "in_HSE06": {"coupling_eV_per_u½Å": 0.0009, "coupling_taken_at": "H_i–O_i(-3)", "Sommerfeld_factor_at_300_K": 0.00016}}, "hole_capture": {"reaction": "H_i–O_i(-3) + h⁺ → H_i–O_i(-2)", "centre": "attractive", "energy_released_eV": {"HSE06": 3.6, "DD-r²SCAN": 4.04, "HISS": 4.23, "r²SCAN": 2.79}, "barrier_rests_on_an_extended_curve_in": "r²SCAN", "barrier_on_the_curves_eV": {"r²SCAN": "0.0 to 0.2, by where the extension begins"}, "Marcus's_barrier_eV": {"HSE06": 0.04, "DD-r²SCAN": 0.09, "HISS": 0.08, "r²SCAN": 0.0}, "emitted_light_eV": {"HSE06": 0.94, "DD-r²SCAN": 1.3, "HISS": 1.26, "r²SCAN": 0.51}, "its_width_at_0_K_eV": {"HSE06": 0.43, "DD-r²SCAN": 0.43, "HISS": 0.44}, "doubts_on_the_cross_section": "In HSE06, DD-r²SCAN and HISS the curves cross close to the minimum at which the coupling was taken, where a coupling that is linear in the move vanishes, so the cross-section may be off tenfold or more, mostly by being too small. An attractive centre often captures much faster through its hydrogen-like states.", "direct_multiphonon_cross_section_at_300_K_cm²": {"HSE06": 1.9e-17, "DD-r²SCAN": 7.2e-20, "HISS": 2.4e-19}, "its_range_among_the_hybrids_in_decades": 2.4, "in_HSE06": {"coupling_eV_per_u½Å": 0.038, "coupling_taken_at": "H_i–O_i(-3)", "Sommerfeld_factor_at_300_K": 45.0, "coefficient_at_300_K_cm³_per_s": 1.2e-10, "cross_section_cm²": {"150 K": 1.4e-17, "450 K": 3.7e-17}, "its_activation_energy_near_300_K_eV": 0.03}}, "agreement_between_methods": {"the_level_lies": {"in the gap's upper half": "HSE06, DD-r²SCAN, HISS and r²SCAN"}, "the_lower_barrier_on_the_curves_is": {"the hole's": "HSE06 and HISS"}, "the_electron's_capture_is": {"not inverted": "HSE06, DD-r²SCAN, HISS and r²SCAN"}, "the_hole's_capture_is": {"inverted": "HSE06, DD-r²SCAN, HISS and r²SCAN"}, "range_of_λ_among_the_hybrids_as_percent_of_its_mean": 11}, "atoms_in_HSE06": {"orbital_that_takes_the_carrier": "By Löwdin's projections at x = 0.44 and one k-point, which can make like atoms differ, it has 21% on O1 (mostly p), 18% on H1 (mostly s), 18% on Hf6 (mostly d) and 16% on Hf3 (mostly d), and 2% on the half of the atoms that is furthest from the defect.", "bonds_and_near_distances_that_change_most_Å_from_-2_to_-3": ["Hf7–O1 3.490 → 2.249", "H1–O1 0.963 → 2.201", "O5–Hf8 3.392 → 2.295", "Hf1–O5 2.203 → 3.197", "Hf6–H1 2.707 → 1.935", "Hf3–H1 2.374 → 1.935"], "columns": "atom | place at x = 0, in Å from the defect's middle | move to x = 1, in Å | moments at x = 0 and 1, in μB | Bader charges likewise", "nearest_atoms": ["H1 | -0.15 0.34 -0.31 | 0.19 -0.37 -0.71 | 0.02 0.00 | 0.56 -0.51", "O1 | 0.15 -0.34 0.31 | 0.48 -0.72 0.53 | 0.03 0.00 | -1.31 -1.38", "O2 | -1.18 1.32 -1.68 | -0.11 0.10 -0.09 | 0.01 0.00 | -1.43 -1.40", "O3 | 1.25 1.87 -0.11 | -0.07 -0.17 0.12 | 0.01 0.00 | -1.37 -1.36", "O4 | -1.69 1.28 0.90 | 0.07 -0.07 -0.03 | 0.00 0.00 | -1.41 -1.42", "Hf1 | -0.43 -2.36 -0.27 | -0.05 0.00 -0.16 | 0.01 0.00 | 2.76 2.74", "Hf2 | -0.90 -0.26 2.23 | 0.07 -0.06 0.08 | 0.01 0.00 | 2.76 2.75", "O5 | 0.07 -2.05 1.85 | -0.25 -0.18 0.90 | 0.00 0.00 | -1.34 -1.34", "Hf3 | 2.15 0.06 -0.80 | -0.22 -0.18 0.15 | 0.40 0.00 | 2.47 2.69", "O6 | 1.01 -1.61 -1.56 | 0.06 -0.16 -0.10 | 0.04 0.00 | -1.37 -1.36", "Hf4 | -0.54 2.85 -0.30 | 0.01 -0.06 0.00 | 0.01 0.00 | 2.74 2.76", "O7 | -2.18 -1.31 0.68 | 0.15 -0.01 -0.04 | 0.00 0.00 | -1.41 -1.42", "Hf5 | -2.77 0.19 -0.72 | 0.04 0.02 -0.03 | 0.01 0.00 | 2.76 2.76", "O8 | 0.76 0.87 2.60 | 0.00 0.01 0.06 | 0.00 0.00 | -1.36 -1.36", "Hf6 | -0.04 -0.28 -2.94 | -0.04 0.04 0.01 | 0.24 0.00 | 2.58 2.67", "Hf7 | 1.91 -2.88 1.93 | -0.26 0.15 0.03 | 0.00 0.00 | 2.75 2.76", "Hf8 | -1.40 -2.38 4.89 | 0.13 0.01 -0.12 | 0.00 0.00 | 2.77 2.76"]}, "curves_in_HSE06": {"columns": "x | Q in u½Å | the cell's energy in eV above its own minimum, of H_i–O_i(-2) | of H_i–O_i(-3). Brackets mark a point that the curve leaves out, as one charge's electrons are changing their state there or before it, and a dash one that wasn't obtained.", "points": ["-0.22 | -2.15 | 2.636 | (5.411)", "-0.17 | -1.66 | 1.430 | (4.222)", "-0.12 | -1.16 | 0.620 | (3.425)", "-0.08 | -0.82 | 0.284 | (3.095)", "0.00 | 0.00 | 0.000 | (2.810)", "0.11 | 1.11 | 0.311 | 3.052", "0.22 | 2.22 | 0.835 | 3.291", "0.33 | 3.32 | 1.164 | 3.088", "0.44 | 4.43 | 1.304 | 2.533", "0.56 | 5.54 | 1.403 | 1.834", "0.67 | 6.65 | 1.535 | 1.146", "0.78 | 7.76 | 1.729 | 0.563", "0.89 | 8.87 | 1.999 | 0.156", "1.00 | 9.98 | 2.371 | 0.000", "1.11 | 11.05 | 2.893 | 0.187", "1.19 | 11.87 | (3.405) | 0.636", "1.27 | 12.67 | – | 1.445", "1.35 | 13.43 | – | 2.655"]}, "host_crystal": {"primitive_cell_Å": ["5.1136 0.0000 -0.0068", "0.0000 5.1816 0.0000", "-0.8647 0.0000 5.2237"], "supercell_matrix": [[-1, 2, -1], [1, 2, 1], [2, -1, -1]], "nearest_image_Å": 12.4, "means_over_directions_in_r²SCAN": {"optical_permittivity": 4.55, "static_permittivity": 17.6, "mean_longitudinal_optical_phonon_meV": 83}, "masses_of_one_band_and_valley_in_HSE06": {"electron": {"density_of_states": 1.6, "harmonic_mean": 1.3}, "hole": {"density_of_states": 3.1, "harmonic_mean": 2.7}}}, "notes_on_the_results": {"notes_with_values_in_HSE06_unless_they_name_another_method": ["H_i–O_i(-2) is never the lowest charge (a negative U), by at least 1.21 eV: -1 and -3 are equal at 4.68 eV from the valence band's edge.", "This H_i–O_i(-3) lies 0.14 eV above the lowest that was found at that charge, and so is metastable. The level between the two charges' lowest states is at 3.46 eV from the valence band's edge.", "At the other charge's structure H_i–O_i(-3) has a lower electronic state than the one whose values are given: by 0.35 eV in DD-r²SCAN (net spin 2 μB).", "In the search for starts this pair at -3 lay above its separated parts at every Fermi level, so there it isn't bound, and would last only while they can't move.", "In HSE06 the carrier moves to other atoms on the way to the valence band, and the curves follow it. Its first orbital might give a lower barrier.", "In HSE06, DD-r²SCAN, HISS and r²SCAN a curve has a hump between the minima, so the straight line is a poor path, and its barriers, phonon energies and cross-sections may be far off.", "In DD-r²SCAN the relaxation energy of H_i–O_i(-3) is from a calculated point that the curves leave out, where the carrier has partly spread. The extended curve passes above it, at 3.79 eV, since the spreading lowers that point and the extension can overshoot.", "In DD-r²SCAN the curves leave out one or more points at or between the minima, from where the energy or slope breaks from their trend, so barriers beyond that are less sure.", "In r²SCAN the range of the hole's barrier includes an extension from a point at which two orbitals seem to mix, which tends to be too high.", "In r²SCAN the carrier changes its orbital on the defect between the minima. The curves keep to one orbital, so barriers beyond that change are less sure."]}, "run_times": ["HSE06 relaxation and search for lower electronic states in our DFT code, 3 runs (146 atoms): 31 to 45 s each on one H100.", "HSE06 relaxation and search for lower electronic states in our DFT code (146 atoms): 1,325 s on 32 vCPUs (AMD EPYC 9755).", "HSE06 in our DFT code: both charges' relaxations, the points of both curves, and the searches for lower electronic states (146 atoms): 374 s on one H100.", "HSE06 relaxation of the perfect supercell, and band edges in the primitive cell, in our DFT code (144 atoms): 19 s on one H200.", "HSE06 electron–phonon couplings with the band edges in our DFT code (146 atoms): 72 s on one H100.", "DD-r²SCAN in our DFT code: both charges' relaxations, the points of both curves, and the searches for lower electronic states (146 atoms): 383 s on one H100.", "DD-r²SCAN relaxation of the perfect supercell, and band edges in the primitive cell, in our DFT code (144 atoms): 17 s on one H200.", "HISS in our DFT code: both charges' relaxations, the points of both curves, and the searches for lower electronic states (146 atoms): 385 s on one H100.", "HISS relaxation of the perfect supercell, and band edges in the primitive cell, in our DFT code (144 atoms): 49 s on one H200.", "r²SCAN in our DFT code: both charges' relaxations, the points of both curves, and the searches for lower electronic states (146 atoms): 1,838 s on 32 vCPUs (AMD EPYC 9755).", "r²SCAN relaxation of the perfect supercell, and band edges in the primitive cell, in our DFT code (144 atoms): 20 s on 32 vCPUs (AMD EPYC)."]}